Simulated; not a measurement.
{"material": "amorphous Al₃₄Ge₃₁Si₃₀Sr₅ oxide", "family": "silicate glasses and oxynitrides", "design": {"base": "Al", "second": "Sr", "second_percent": 5, "third": "Si", "third_percent": 30, "fourth": "Ge", "fourth_percent": 31, "nitrogen": 0}, "nominal_atomic_percent": {"Al": 12.23, "Ge": 11.15, "O": 64.03, "Si": 10.79, "Sr": 1.8}, "method": "The learned potential PET-MAD-S 1.6 cooled 6 melts of about 99 atoms (starting temperature 4000 to 4400 K) at 87 to 96 K/ps, with its pressure corrected to DFT's, to 45% of their starting temperature, and then to 300 K in a few ps. r²SCAN+rVV10 then relaxed each glass's atoms and volume at 0 K. Springs kept the hot anions from pairing. So fast a quench leaves more disorder than a real glass has, and the composition may really crystallise or unmix. VASP then calculated the cells in r²SCAN+rVV10 at one k-point, without spin. A cell counts as relaxed if no force is over 0.15 eV/Å. A learned potential proposes how the ions follow a strain or a field, and directions in which it slides are pinned. That can leave one cell's modulus a fifth too high. The moduli are Voigt's averages, an upper bound. Neighbours are counted within 1.32 times the cation's usual distance to its three nearest anions, and their means are over the cations. The mean bond length averages each kind of bond's median. The formation energy is from the elements' crystals and molecules, whose runs had their own cutoff and k-meshes, with no correction. The electrons' responses are plain r²SCAN's. The spectrum is of independent electrons on a finer mesh, with the empty bands raised by HSE06's shift. Tauc's line is fitted where α is 30,000 to 200,000 per cm, and no gap is given where it ends well below the cells' lowest transitions. The index is at 633 nm, from ε∞ in a finite field, with that spectrum's dispersion.", "check_against_measurements": {"summary": "Against measurements on dense films and bulk glasses of oxides and oxynitrides, this method's mean error, and its root-mean-square error in a change, were: density 1% low and 5% (45 cases); Young's modulus 18% low and 21% (29 cases); index 1% high and 3% (34 cases); dielectric constant κ 3% low and 37% (76 cases); Tauc gap 13% low and 23% (31 cases, and 1 with no value). Over amorphous materials of all sorts, they were 1% high and 2% for 50 bond lengths, and 1% high and 13% for 53 coordination numbers. No formation energy or thermal conductivity was compared.", "properties": {"density": {"bar": "met", "least_change_taken_as_resolved": "12%"}, "Young's modulus": {"bar": "missed, with an error in a change of 21% (23% among films), against a bar of 11% and 64% for predicting no change", "least_change_taken_as_resolved": "26%"}, "refractive index": {"bar": "missed, with an error in a change of 4.1% among films, against a bar of 3.5% and 19% for predicting no change", "least_change_taken_as_resolved": "7%"}, "dielectric constant κ": {"bar": "missed, with an error in a change of 37% (45% among films), against a bar of 15% and 90% for predicting no change", "least_change_taken_as_resolved": "57%"}, "Tauc gap": {"bar": "missed, with an error in a change of 23%, against a bar of 9% and 39% for predicting no change", "least_change_taken_as_resolved": "26%"}, "mean bond length": {"bar": "missed, with an error in a change of 2.7% among films, against a bar of 2% and 22% for predicting no change", "least_change_taken_as_resolved": "4%"}, "mean coordination number": {"bar": "missed, with an error in a change of 13% (15% among films), against a bar of 10% and 69% for predicting no change", "least_change_taken_as_resolved": "17%"}}}, "density_g_per_cm3": {"mean": 3.237, "standard_error": 0.088, "cells": 6}, "youngs_modulus_gpa": {"mean": 75.421, "standard_error": 4.956, "cells": 6}, "refractive_index": {"mean": 1.61, "standard_error": 0.019, "cells": 4}, "static_dielectric_constant": {"mean": 6.349, "standard_error": 0.362, "cells": 4}, "tauc_gap_ev": {"mean": 5.054, "standard_error": 0.096, "cells": 4}, "mean_coordination": {"mean": 4.362, "standard_error": 0.038, "cells": 6}, "mean_bond_length_angstrom": {"mean": 1.813, "standard_error": 0.012, "cells": 6}, "formation_energy_ev_per_atom": {"mean": -2.636, "standard_error": 0.005, "cells": 6}, "reuss_lower_bound_on_youngs_modulus_gpa": 63.186, "neighbours": {"Al": {"O": {"number": 4.306, "median_distance_angstrom": 1.781}}, "Ge": {"O": {"number": 4.152, "median_distance_angstrom": 1.761}}, "O": {"Al": {"number": 0.818, "median_distance_angstrom": 1.781}, "Ge": {"number": 0.723, "median_distance_angstrom": 1.761}, "Si": {"number": 0.681, "median_distance_angstrom": 1.625}, "Sr": {"number": 0.23, "median_distance_angstrom": 2.649}}, "Si": {"O": {"number": 4.031, "median_distance_angstrom": 1.625}}, "Sr": {"O": {"number": 7.909, "median_distance_angstrom": 2.649}}}, "spectrum": {"note": "Near and below the gap it includes the defect states that so fast a quench leaves.", "photon_energy_ev": [4.1, 4.6, 5.1, 5.6, 6.1, 6.6, 7.1, 7.6, 8.1], "epsilon_2": [0.0, 0.004, 0.021, 0.065, 0.191, 0.34, 0.554, 0.715, 0.922]}, "notes_on_the_results": {"remarks": ["HSE06's highest filled and lowest empty levels at Γ, which may be a defect's, lie 4.97, 4.42, 4.43, 4.74 eV apart in the cells. It puts the six levels on each side of the gap 1.31 eV further apart, on average, than r²SCAN does.", "Tauc's line is fitted to the cells' mean r²SCAN spectrum of independent electrons, raised by that much, where α is 30,000 to 200,000 cm⁻¹. α first reaches 10,000 cm⁻¹ at 5.60 eV and 100,000 cm⁻¹ at 7.05 eV.", "The cells' own indices are 1.591, 1.579, 1.665, 1.604, and those cells' mean density is 3.205 g/cm³."]}, "run_times": ["melt and quench on the learned potential PET-MAD-S 1.6 (with VASP's single points, to correct its pressure), 6 runs (97 to 100 atoms): 6,940 to 15,008 s each on 4 vCPUs (AMD EPYC).", "r²SCAN+rVV10 relaxation in VASP, 6 runs (97 to 100 atoms): 411 to 1,708 s each on 16 vCPUs (AMD EPYC, Intel Xeon).", "r²SCAN response to a field in VASP, 4 runs (97 to 100 atoms): 1,351 to 2,118 s each on 16 vCPUs (AMD EPYC).", "r²SCAN response to a field in VASP (again, by damped steps, as the Born charges had missed their sum rule), 3 runs (98 to 100 atoms): 1,293 to 4,005 s each on 16 vCPUs (AMD EPYC, Intel Xeon).", "r²SCAN+rVV10 force constants in VASP, 4 runs (97 to 100 atoms): 952 to 1,746 s each on 16 vCPUs (AMD EPYC, Intel Xeon).", "r²SCAN+rVV10 elastic constants in VASP, 6 runs (97 to 100 atoms): 1,666 to 2,146 s each on 16 vCPUs (AMD EPYC, Intel Xeon).", "HSE06 levels in VASP, 4 runs (97 to 100 atoms): 167 to 208 s each on 16 vCPUs (AMD EPYC, Intel Xeon).", "r²SCAN optical spectrum in VASP, 4 runs (97 to 100 atoms): 464 to 805 s each on 16 vCPUs (AMD EPYC, Intel Xeon)."]}